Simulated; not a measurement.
{"formula": "CuAu8Sn2", "space_group": "Immm", "property": "electric field gradients and quadrupole couplings", "method": {"name": "r²SCAN", "program": "dft", "known_error": "These runs use's own PAW data, which differ from the ground state's."}, "notes": ["The gradients are for atoms at rest. Vzz is the tensor's principal value of largest size. A coupling is the size of eQVzz/h, for the isotope's tabulated quadrupole moment Q (Stone, IAEA, INDC(NDS)-0833, 2021). A site's number counts its element's sites in the structure's order.", "Spin–orbit coupling is left out, which can move the gradients at and beside Au and Sn. In our tests it moved some heavy elements' by next to nothing, and Bi's in Bi₂Se₃ by over half."], "caution": "Some of these results are doubtful; see the notes after them.", "values": {"sites": {"Cu": {"Vzz_1e21_V_per_m2": -0.84, "asymmetry": 0.29, "isotope": "63Cu", "quadrupole_coupling_size_MHz": 4.47, "highest_NQR_line_MHz": 2.27}, "Au1": {"Vzz_1e21_V_per_m2": 11.0, "asymmetry": 0.22, "Vzz_axis": "along b", "isotope": "197Au", "quadrupole_coupling_size_MHz": 146, "highest_NQR_line_MHz": 73.4}, "Au2": {"Vzz_1e21_V_per_m2": 3.18, "asymmetry": 0.77, "Vzz_axis": "along a", "isotope": "197Au", "quadrupole_coupling_size_MHz": 42.1, "highest_NQR_line_MHz": 23.0}, "Au3": {"Vzz_1e21_V_per_m2": 9.89, "asymmetry": 0.3, "Vzz_axis": "at 83° to its shortest bond (to Cu)", "isotope": "197Au", "quadrupole_coupling_size_MHz": 131, "highest_NQR_line_MHz": 66.4}, "Sn": {"Vzz_1e21_V_per_m2": 6.33, "asymmetry": 0.43}}}, "structure": {"cell": {"a": 4.253, "b": 7.639, "c": 12.829}, "sites": [["Cu", "2a", 0, 0, 0], ["Au", "4h", 0, 0.2875, 0.5], ["Au", "4j", 0.5, 0, 0.1915], ["Au", "8l", 0, 0.2421, 0.1473], ["Sn", "4i", 0, 0, 0.3538]], "relaxed_in": "r²SCAN", "starting_structure": "a calculated one from the Alexandria database"}, "ground_state": {"method": "r²SCAN", "program": "dft", "energy_above_hull_meV_per_atom": 41, "magnetic_order": "none"}, "notes_on_the_results": {"notes": ["At Au2, a coarser mesh of k-points changes the gradient by 9%.", "By Löwdin's projections in the DFT code, Au1's d orbitals hold 9.72 electrons, and dxy + dx²−y² − (dxz + dyz)/2 − dz² is +0.01, with z along the axis of Vzz; Au2's d orbitals hold 9.73 electrons, and dxy + dx²−y² − (dxz + dyz)/2 − dz² is +0.01, with z along the axis of Vzz; Au3's d orbitals hold 9.73 electrons, and dxy + dx²−y² − (dxz + dyz)/2 − dz² is −0.02, with z along the axis of Vzz. These counts move charge from anions to cations, so they compare only between sites with like neighbours, and to about 0.03 electron. A positive imbalance makes Vzz more positive, but uneven p orbitals, which aren't counted, often outweigh it.", "The gradient at Au1, Au2 and Au3 is less sure than the known error says. Those of linear gold(I) were 11 to 38% too small, and those of square-planar gold(III) up to 1.9 mm/s off, most of all where the measured one is near zero.", "At Cu and Sn, a coarser mesh of k-points may change the gradient by up to a quarter, or by 0.04 × 10²¹ V/m² where it is small."]}, "run_times": {"this_property": ["r²SCAN single point with electric field gradients (11 atoms, 960 k-points): 3.3 min on 4 vCPUs (Intel Xeon).", "r²SCAN single point with electric field gradients on a coarser k-mesh as a check (11 atoms, 480 k-points): 75 s on 4 vCPUs (Intel Xeon).", "r²SCAN single point (11 atoms, 480 k-points): 17 s on 16 vCPUs (AMD EPYC).", "Together these used 23 vCPU-minutes."]}}